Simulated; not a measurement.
{"formula": "C20H28N4NiO14", "space_group": "P-1", "property": "band gap and magnetic moments under pressure", "method": {"name": "r²SCAN+rVV10, from cells of slightly less and more volume with the shape and atoms relaxed, at 0 K", "program": "dft", "known_error": "In our tests of r²SCAN on nine mostly stiff crystals without moments, the gap's dE/d ln V was on average 1.0 eV from the measured one and its dE/dP 7 meV per GPa, though a soft crystal's error per GPa can be many times that, and those tests say nothing of a magnet's slopes."}, "notes": ["Its molecules, chains or layers are only weakly bound to one another, so the modulus, and any slope per GPa, is rough.", "The remaining notes are on the crystal's structure and ground state.", "Without a U, the gap in r²SCAN+rVV10 of a compound with moments on an open d shell can be several times too narrow.", "r²SCAN+rVV10 can choose the wrong magnetic order, or give one to a crystal that really has none."], "caution": "Some of these results are doubtful; see the notes after them.", "structure": {"cell": {"a": 7.003, "b": 9.157, "c": 10.55, "alpha": 114.84, "beta": 106.99, "gamma": 93.77}, "sites": [["N", "2i", 0.1223, 0.5096, 0.2277], ["N", "2i", 0.2655, 1.0039, 0.5168], ["H", "2i", 0.0625, 0.9101, 0.7702], ["H", "2i", 0.0653, 0.4629, 0.3895], ["H", "2i", 0.1057, 0.3868, 0.159], ["H", "2i", 0.1423, 0.7604, 0.5719], ["H", "2i", 0.1645, 0.1944, 0.2933], ["H", "2i", 0.185, 0.5714, 0.074], ["H", "2i", 0.2636, 0.0435, 0.6224], ["H", "2i", 0.2619, 0.8705, 0.2366], ["H", "2i", 0.2415, 0.3449, 0.746], ["H", "2i", 0.3202, 0.0853, 0.4869], ["H", "2i", 0.3238, 0.8775, 0.9841], ["H", "2i", 0.3932, 0.0482, 0.1203], ["H", "2i", 0.3906, 0.3598, 0.5244], ["H", "2i", 0.4824, 0.3074, 0.4007], ["Ni", "1a", 0, 0, 0], ["C", "2i", 0.1073, 0.5601, 0.3638], ["C", "2i", 0.147, 0.7237, 0.4612], ["C", "2i", 0.1763, 0.621, 0.1844], ["C", "2i", 0.2114, 0.8438, 0.4216], ["C", "2i", 0.2195, 0.786, 0.2762], ["C", "2i", 0.2383, 0.1914, 0.9108], ["C", "2i", 0.3565, 0.4127, 0.857], ["C", "2i", 0.3839, 0.3465, 0.9564], ["C", "2i", 0.4298, 0.6407, 0.7932], ["C", "2i", 0.4695, 0.5667, 0.8993], ["O", "2i", 0.0286, 0.1638, 0.2143], ["O", "2i", 0.1447, 0.1993, 0.9992], ["O", "2i", 0.2117, 0.0693, 0.7888], ["O", "2i", 0.2843, 0.948, 0.0692], ["O", "2i", 0.3877, 0.2624, 0.4345], ["O", "2i", 0.4069, 0.5509, 0.6591], ["O", "2i", 0.4204, 0.7905, 0.846]], "relaxed_in": "r²SCAN+rVV10", "starting_structure": "a measured one from the Crystallography Open Database"}, "values": {"gap_slope_with_pressure_meV_per_GPa": null, "gap_slope_with_log_volume_eV": null, "least_direct_gap_slope_with_log_volume_eV": 3.69, "log_moment_slope_with_log_volume": null, "hydrostatic_bulk_modulus_GPa": 20.6}, "ground_state": {"method": "r²SCAN+rVV10", "program": "dft", "energy_above_hull_meV_per_atom": 121, "band_gap_eV": 2.75, "magnetic_order": "ferromagnetic", "kind_of_order_is_decided_in_this_method": false}, "notes_on_the_results": {"notes": ["With 2% less and more volume (steps of 0.02 in ln V), and the shape and atoms relaxed, in the same magnetic order, the pressure changes by +0.45 and −0.38 GPa, which is a bulk modulus of 20.6 GPa. Each 1% of volume changes a by 0.59%, b by 0.33% and c by 0.12%, and the angles too.", "The r²SCAN+rVV10 gap changes by −73 meV when squeezed and by +63 meV when stretched. Those make no single slope, as the top of the valence bands moves to another k-point when stretched. The squeezed side alone gives a dE/d ln V of 3.66 eV and the stretched side 3.17, and neither counts as a result.", "The least direct gap changes by −76 meV when squeezed and by +72 meV when stretched, so its dE/d ln V is 3.69 eV and its dE/dP is −178.9 meV per GPa.", "The moments are too weak for a slope, at 0.032 μB per atom. From the squeezed cell to the stretched one, the integral of the spin density's size is 0.032, 0.032 and 0.032 μB per atom.", "The remaining notes are on the crystal's structure and ground state.", "Its volume ends 5% smaller than in the measured structure from which it began. The calculation leaves out thermal and zero-point expansion.", "The magnetic order is undecided, since the lowest states are too close to rank with confidence. The spins lie 7.0 Å or more apart and hardly couple, so they would be paramagnetic at all but the lowest temperatures.", "The gap depends on the order: in r²SCAN+rVV10 and on the same k-points, another state, with opposed spins and no net moment, has a gap that is 0.08 eV wider."]}, "run_times": {"this_property": ["r²SCAN+rVV10 relaxation in a fixed cell, 11 runs (67 atoms, 80 k-points, spin-polarised): from 70 s (1 step) to 4.3 min (9 steps) on 16 vCPUs (AMD EPYC), summing to 31 min.", "r²SCAN+rVV10 single point with band energies, 3 runs (67 atoms, 80 k-points, spin-polarised): from 68 s (bands at 67 k-points) to 1.8 min (bands at 82 k-points) on 16 vCPUs (AMD EPYC), summing to 4.2 min.", "Together these used 9.4 vCPU-hours."]}}